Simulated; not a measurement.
{"formula": "Hf2Au6In", "space_group": "C2/m", "property": "optical response and colour of a metal", "method": {"name": "r²SCAN", "program": "dft", "known_error": "In our tests on 21 metals, its reflectance near 633 nm missed the measured one by 4 percentage points in the median, but by 19 to 28 in copper, TiN and AuAl₂, and in an earlier test by 38 in VN."}, "notes": ["The spectrum is that of independent particles, without local fields or spin–orbit coupling. The free electrons' damping isn't calculated, but taken as 0.1 eV. The transitions between bands are smeared by 0.1 eV, and their lifetimes, which would smooth peaks and dips, are left out.", "A reflectance is a flat surface's at normal incidence, and the colour is that of its mirror reflection in daylight. They and ε are means over polarisations. The film is free-standing and has that mean ε, and the sunlight is AM1.5G. The sphere is far smaller than the wavelength, and a value for a range is a mean over photon energy.", "r²SCAN puts the filled d bands of Au too high, so any transitions from them begin too low, in a true metal by some tenths of an eV.", "The lowest plasmon is taken as the first energy at which ε₁ rises through zero with an ε₂ under 2, or under 5 if that zero is sharp. The strongest peak of energy loss can lie far higher. Over 8 eV ε₁ often grazes zero, so the plasmon can be many eV wide, and another zero could have counted. Its energy hasn't been tested against measurement."], "structure": {"cell": {"a": 5.011, "b": 15.344, "c": 5.007, "beta": 119.79}, "sites": [["Hf", "4g", 0, 0.1636, 0], ["Au", "4i", 0.3317, 0, 0.1696], ["Au", "8j", 0.1634, 0.3318, 0.3301], ["In", "2c", 0, 0, 0.5]], "relaxed_in": "r²SCAN", "starting_structure": "a calculated one from the Alexandria database"}, "values": {"unscreened_plasma_energy_of_free_electrons_eV": 3.9, "least_unscreened_plasma_energy_over_polarisations_eV": 3.15, "polarisation_of_plasmon_and_onset": "in the direction in which the crystal conducts best", "lowest_plasmon_eV": 11.75, "interband_onset_eV": null, "reflectance_percent": {"450 nm": 50, "550 nm": 52, "633 nm": 55, "650 nm": 56}, "permittivity_at_633_nm": {"ε1": 0.43, "ε2": 23}, "interband_ε2": {"0.5 eV": 40, "0.75 eV": 35, "1 eV": 31, "1.25 eV": 30, "1.5 eV": 28, "2 eV": 22, "3 eV": 16, "5 eV": 9.6}, "colour_CIELAB": {"L*": 78, "a*": 1, "b*": 2, "C*": 2}, "sunlight_absorbed_by_an_opaque_piece_percent": 44, "daylight_through_a_10_nm_film_percent": 22, "width_of_hyperbolic_range_eV": 0.0, "absorption_of_a_small_sphere_in_water_um2_per_um3": {"400 to 700 nm": 14, "700 to 1350 nm": 4.6}, "mean_interband_ε2_from_800_to_2500_nm": 33}, "ground_state": {"method": "r²SCAN", "program": "dft", "energy_above_hull_meV_per_atom": 27, "magnetic_order": "none"}, "notes_on_the_results": {"notes": ["The free electrons' plasma energy is 3.90 eV (4.5 at 10° from a, 4.0 along b and 3.1 at 40° from c). The plasmon is given for light polarised in the direction in which the crystal conducts best. That polarisation's ε₁ first rises through zero at 1.40 eV, but with an ε₂ of 23 that is too damped to count as a plasmon. The lowest zero that is sharp, or has little loss, is the plasmon at 11.75 eV.", "For light polarised in the direction in which the crystal conducts best, the ε₂ of the transitions between bands is already over 1 at 0.3 eV, the lowest energy that is looked at, so no onset is given. A clear window, in which it stays under 1 just above the plasmon, is looked for only where the plasmon lies under 5 eV.", "At 633 nm, by axis, ε is −1.6 + 24i perpendicular to the ab plane, −0.21 + 26i along b and 3.1 + 19i along a. Depending on the polarisation, the reflectance runs from 50 to 58%, a contrast of 8 points.", "The absorption of a small sphere of it in water has no strong, clear peak between 0.5 and 5 eV, but rises to 48 μm² per μm³ by 5 eV. The sphere's plasmon needs ε₁ near −3.5 and a small ε₂.", "From 1.88 eV to 3.98 eV, ε₁ is negative for one polarisation and positive for another, and that is the widest of several such stretches. But to count as hyperbolic it has to be larger in size than ε₂ in both, and no such range is 0.05 eV wide. Within that stretch it comes nearest at 2.60 eV, where ε is −1.5 + 18i along b and 1.6 + 18i at 56° from c."]}, "run_times": {"this_property": ["r²SCAN single point with independent-particle optics (9 atoms, 375 k-points, 150 bands, k·p interpolation between the k-points): 2.5 min on 4 vCPUs (AMD EPYC)."]}}